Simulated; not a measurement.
{"material": "amorphous W₆₅Al₁₉Ni₁₆", "family": "amorphous metals", "design": {"base": "W", "second": "Al", "second_percent": 19, "third": "Ni", "third_percent": 16, "fourth": null, "fourth_percent": 0}, "nominal_atomic_percent": {"Al": 19.0, "Ni": 16.0, "W": 65.0}, "method": "One cell of this glass, which learned potentials quenched from the melt and DFT then relaxed. One cell's values scatter about the glass's. So fast a quench leaves more disorder than a real glass has, and the composition may really crystallise or unmix. VASP then calculated the cells in r²SCAN at one k-point, without spin. A cell counts as relaxed if no force is over 0.15 eV/Å. A learned potential proposes how the ions follow a strain, and directions in which it slides are pinned. That can leave one cell's modulus a fifth too high. The moduli are Voigt's averages, an upper bound. Neighbours are counted within the mean of their solid-angle shells, and their means are over the atoms. The mean bond length is over all those pairs. The check against measurements used each kind of bond's median instead, and not this mean. The formation energy is from the elements' crystals and molecules, whose runs had their own cutoff and k-meshes, with no correction.", "check_against_measurements": {"summary": "Against measurements on amorphous metals, this method's mean error, and its root-mean-square error in a change, were: density 3% high and 9% (31 cases); Young's modulus 9% low and 17% (58 cases, and 2 with no value). Over amorphous materials of all sorts, they were 1% high and 2% for 50 bond lengths, and 1% high and 13% for 53 coordination numbers. No formation energy or thermal conductivity was compared. Magnetisations were compared almost only for alloys rich in Fe, Co and Ni. The spins start parallel, so a dilute alloy can keep a moment here and really be no ferromagnet, as Co₄₅Y₅₅ did, with 0.12 T.", "properties": {"density": {"bar": "missed, with an error in a change of 9%, against a bar of 5.5% and 80% for predicting no change", "least_change_taken_as_resolved": "10%"}, "Young's modulus": {"bar": "missed, with an error in a change of 17% (20% among films), against a bar of 11% and 81% for predicting no change", "least_change_taken_as_resolved": "22%"}}}, "atoms_in_the_cell": {"Al": 20, "Ni": 16, "W": 67}, "density_g_per_cm3": 14.791, "youngs_modulus_gpa": null, "mean_coordination": 12.738, "mean_bond_length_angstrom": 2.825, "formation_energy_ev_per_atom": 0.181, "bulk_modulus_gpa": null, "shear_modulus_gpa": null, "failures": [], "structure_from_the_learned_potential": {"cubic_cell_side_angstrom": 11.569, "positions_angstrom": {"Al": [[5.831, 0.038, 9.084], [10.476, 11.082, 9.265], [8.969, 5.368, 5.344], [10.338, 11.253, 0.286], [2.124, 2.302, 9.815], [3.828, 10.486, 2.068], [1.171, 0.466, 8.09], [5.032, 9.983, 11.055], [8.975, 3.123, 3.688], [10.648, 4.907, 3.226], [3.72, 2.58, 4.982], [10.36, 0.883, 2.523], [9.895, 4.682, 10.273], [2.859, 5.786, 0.778], [1.779, 8.27, 1.295], [8.598, 3.292, 8.296], [0.282, 7.828, 7.037], [2.546, 7.362, 8.282], [9.993, 3.48, 1.027], [0.02, 8.822, 4.665]], "Ni": [[8.158, 2.492, 5.818], [3.104, 6.536, 3.109], [11.485, 2.688, 3.459], [2.742, 9.697, 11.3], [5.987, 9.203, 9.021], [7.914, 5.336, 3.297], [7.472, 4.959, 7.042], [1.325, 4.289, 2.029], [2.13, 9.121, 3.516], [2.058, 7.381, 10.743], [3.71, 0.551, 9.989], [11.207, 6.226, 5.319], [7.103, 1.215, 7.56], [3.101, 0.638, 0.686], [11.312, 8.954, 2.291], [10.131, 1.102, 4.856]], "W": [[5.865, 1.143, 5.362], [0.706, 1.934, 0.812], [9.097, 8.675, 1.172], [5.565, 5.959, 2.589], [9.072, 10.081, 3.48], [10.762, 3.513, 5.961], [3.591, 3.102, 0.321], [2.217, 9.875, 6.388], [4.063, 5.3, 5.286], [2.309, 7.259, 5.477], [7.3, 5.395, 9.542], [1.118, 10.939, 1.653], [11.091, 6.391, 0.843], [2.267, 1.808, 2.916], [8.105, 9.954, 10.558], [9.446, 8.174, 6.083], [4.538, 8.026, 1.363], [1.219, 1.758, 5.789], [7.115, 8.815, 5.471], [1.636, 4.337, 4.625], [3.864, 4.037, 2.747], [5.355, 5.094, 11.527], [10.637, 2.026, 10.239], [8.099, 10.337, 7.96], [5.706, 1.028, 0.05], [4.723, 7.882, 6.952], [4.986, 5.49, 8.155], [5.347, 10.421, 6.588], [4.453, 8.422, 4.325], [7.706, 3.28, 10.973], [5.178, 2.895, 9.548], [1.18, 11.484, 10.656], [5.663, 3.306, 6.874], [5.986, 10.51, 3.774], [6.43, 6.357, 5.307], [8.222, 1.064, 0.872], [7.06, 8.007, 2.819], [8.231, 0.986, 9.782], [6.218, 3.645, 4.295], [6.692, 7.707, 11.486], [2.911, 3.408, 7.387], [3.551, 9.968, 8.697], [7.624, 0.985, 3.38], [1.015, 9.437, 8.956], [0.187, 6.483, 9.446], [8.308, 5.737, 0.936], [10.932, 10.53, 6.587], [8.212, 11.273, 5.664], [6.792, 10.421, 1.369], [0.665, 11.372, 4.181], [0.776, 6.756, 3.176], [9.997, 8.623, 8.622], [4.957, 1.424, 2.654], [9.527, 7.368, 3.48], [9.133, 7.176, 10.462], [6.691, 3.399, 1.764], [7.379, 7.523, 8.069], [2.827, 4.904, 9.664], [3.852, 0.946, 7.241], [11.237, 8.941, 11.128], [1.285, 5.384, 7.061], [0.111, 3.589, 8.445], [0.814, 4.295, 11.129], [9.945, 1.296, 7.393], [4.531, 7.325, 10.044], [3.377, 11.438, 4.594], [9.866, 5.873, 7.807]]}}, "structure_relaxed_by_dft": {"cubic_cell_side_angstrom": 11.57, "positions_angstrom": {"Al": [[5.808, 0.029, 9.094], [10.486, 11.067, 9.268], [8.954, 5.362, 5.359], [10.35, 11.196, 0.283], [2.083, 2.295, 9.802], [3.831, 10.508, 2.046], [1.153, 0.471, 8.095], [5.084, 9.929, 11.045], [8.961, 3.119, 3.717], [10.58, 4.917, 3.154], [3.696, 2.605, 5.005], [10.34, 0.866, 2.502], [9.872, 4.628, 10.271], [2.804, 5.841, 0.779], [1.82, 8.285, 1.336], [8.518, 3.288, 8.316], [0.27, 7.799, 7.044], [2.574, 7.348, 8.28], [9.962, 3.401, 1.049], [0.025, 8.833, 4.658]], "Ni": [[8.11, 2.554, 5.83], [3.128, 6.602, 3.086], [11.418, 2.72, 3.396], [2.812, 9.744, 11.382], [6.033, 9.187, 9.009], [7.941, 5.296, 3.287], [7.466, 4.966, 7.055], [1.253, 4.304, 2.03], [2.146, 9.181, 3.559], [2.143, 7.483, 10.716], [3.692, 0.525, 10.039], [11.172, 6.226, 5.32], [7.024, 1.234, 7.537], [3.12, 0.723, 0.718], [11.335, 8.951, 2.296], [10.111, 1.118, 4.845]], "W": [[5.865, 1.163, 5.316], [0.724, 1.926, 0.842], [9.123, 8.641, 1.186], [5.554, 5.939, 2.652], [9.109, 10.114, 3.478], [10.784, 3.514, 5.945], [3.574, 3.149, 0.299], [2.23, 9.875, 6.385], [4.068, 5.315, 5.296], [2.319, 7.249, 5.477], [7.295, 5.407, 9.559], [1.125, 10.976, 1.671], [11.053, 6.466, 0.832], [2.199, 1.839, 2.987], [8.187, 9.859, 10.53], [9.46, 8.154, 6.081], [4.594, 8.064, 1.446], [1.215, 1.749, 5.804], [7.148, 8.839, 5.408], [1.59, 4.351, 4.628], [3.796, 4.05, 2.734], [5.361, 5.107, 0.007], [10.754, 1.976, 10.249], [8.122, 10.385, 7.913], [5.719, 0.985, 0.098], [4.738, 7.93, 6.959], [5.021, 5.513, 8.139], [5.386, 10.42, 6.569], [4.435, 8.427, 4.355], [7.68, 3.221, 10.958], [5.26, 2.875, 9.586], [1.19, 11.454, 10.663], [5.645, 3.317, 6.864], [5.997, 10.525, 3.706], [6.451, 6.365, 5.323], [8.277, 1.034, 0.777], [7.078, 7.993, 2.832], [8.245, 0.954, 9.694], [6.153, 3.636, 4.228], [6.722, 7.656, 11.533], [2.928, 3.431, 7.398], [3.54, 9.983, 8.729], [7.617, 0.997, 3.248], [1.011, 9.433, 8.94], [0.239, 6.483, 9.506], [8.268, 5.67, 0.924], [10.94, 10.488, 6.617], [8.182, 11.356, 5.632], [6.876, 10.367, 1.302], [0.624, 11.385, 4.204], [0.771, 6.733, 3.208], [9.986, 8.613, 8.615], [4.842, 1.464, 2.699], [9.55, 7.365, 3.475], [9.15, 7.13, 10.465], [6.637, 3.345, 1.728], [7.419, 7.533, 8.058], [2.831, 4.889, 9.69], [3.859, 0.945, 7.258], [11.259, 8.908, 11.116], [1.292, 5.388, 7.063], [0.081, 3.614, 8.409], [0.784, 4.319, 11.132], [9.887, 1.285, 7.397], [4.542, 7.304, 10.053], [3.412, 11.438, 4.629], [9.886, 5.841, 7.817]]}}, "notes_on_the_results": {"why_null": "Values of youngs_modulus_gpa, bulk_modulus_gpa and shear_modulus_gpa that aren't known to be sound are left out."}, "run_times": ["melt and quench on the learned potential PET-MAD-S 1.6, 6 runs (97 to 103 atoms): 3,681 to 5,333 s each on 4 vCPUs (Intel Xeon).", "r²SCAN relaxation in VASP, 6 runs (97 to 103 atoms): 1,267 to 2,462 s each on 16 vCPUs (AMD EPYC, Intel Xeon).", "r²SCAN elastic constants in VASP, 6 runs (97 to 103 atoms): 1,863 to 4,228 s each on 16 vCPUs (AMD EPYC, Intel Xeon)."]}